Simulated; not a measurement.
{"material": "A free film of tetragonal (P4₂/nmc) ZrO2 with (001) faces, 6 layers of cations thick, at its crystal's own lattice, with 2 × (O replaced by NH) on each face of the cell", "series": ["A free film of tetragonal (P4₂/nmc) ZrO2 with (001) faces, 6 layers of cations thick, at its crystal's own lattice, with both faces ended alike. What changes is the ending.", "A free film of a compound in the phase tetragonal (P4₂/nmc) with (001) faces, 6 layers of cations thick, at its crystal's own lattice, with 2 × (O replaced by NH) on each face of the cell. What changes is the compound.", "A free film of ZrO2 with faces that come from the fluorite cube's {100}, 6 layers of cations thick, at its crystal's own lattice, with 2 × (O replaced by NH) on each face of the cell. What changes is the phase and its face.", "A free film of tetragonal (P4₂/nmc) ZrO2 with (001) faces, 6 layers of cations thick, at its crystal's own lattice, with n × (O replaced by NH) on each face of the cell. What changes is the number n."], "method": "Plane-wave PAW DFT in VASP 6.6.1, with static nuclei and a 600 eV cutoff, on a neutral periodic film of Zr12O20N4H4 with 14 Å of vacuum and a dipole correction. It was cut from the crystal's r²SCAN+rVV10 structure (indexed on a cell of 3.595, 3.595 and 5.204 Å at 90.0°, 90.0° and 90.0°), with a face of 5.084 × 5.084 Å at 90.0°. Energies are on a 2×2 k-mesh that is shifted off Γ. Levels are on a 2×2 one with Γ, which can miss a band's edge, and so are HSE06's energies, as differences from r²SCAN+rVV10's. One-shot HSE06 is HSE06's energy and levels on r²SCAN+rVV10's orbitals, without self-consistency. There is no vibrational energy, substrate or electrode. The learned potential PET-MAD, with an electrostatic term of ours, relaxed 581 arrangements of a face on 1 cut of the crystal, with the inside held, and then 47 whole films. It also relaxed 3 starts made from the forms that like films take at another thickness or strain, in a smaller cell or in a like compound. With steps from PET-MAD, r²SCAN+rVV10 relaxed 4 structures, and this is the lowest that keeps the phase. The others ended +0.07, +0.07 and +0.13 eV from it. No larger cell was searched, and no other phase unless this film or a like one fell into it. Every atom was free, with no symmetry. The other functionals' values are single points on that structure and on its crystal's. By our own marks, a film keeps its phase if at most a twentieth of its middle layers' bonds break, as few are new, and as vectors they lie within 0.3 Å of the crystal's on average, and keep 40% of the differences between their lengths. A bond that moves by over 1.2 Å counts as broken.", "known_errors": ["We have no measured energy for this sort of ending.", "The crystals' ionisation energies in HSE06, one-shot or self-consistent, against 9 from photoemission on oxides and GaN: 7% off on average (our mark is 10%), and 3 are too large in size; the changes between them are 71% off (mark 50%), and 24 of 27 go the right way. This missed our marks.", "A search with twice the effort, from another seed, found a lower form, by over 0.02 J/m², in 3 of 34 films with an ending or moved ions that keep their phase. The largest gain was 0.09 J/m², or 8% of their mean surface energy.", "The records give the forms so found, but a film with no such start may have missed as much.", "With hydrogen on the faces, the levels depend on which of several nearly tied arrangements is lowest. In 33 of our first 94 watered films with several forms, those within 0.1 eV of each other differed by over 0.5 eV in the vacuum's step, and by up to 1.9 eV, or 30% of an ionisation energy.", "In PBEsol, Quantum ESPRESSO's energies for each area differ from VASP's by 1.1% on average, in 82 of our bare films.", "On average over the 319 of our bare ZrO2 films that had both, one-shot HSE06 differs from self-consistent HSE06 by 0.2% in the energy for each area, +0.05 eV (+0.6%) in the ionisation energy and +0.12 eV (+2.4%) in the gap."], "doubts": ["Some of these results are doubtful; see the notes after them."], "thickness_at_the_crystal's_density_nm": 1.56, "r²SCAN+rVV10_phase": "Of the 48 bonds that its middle has as cut, it has broken 0, and it has made 0 new. As vectors they lie 0.03 Å from the crystal's, and have 103% of the differences between their lengths. The coordination there is 6.6. So it keeps its phase.", "energies": {"about": "The film's energy over that of its crystal and the gases, for the area of its two faces, so it's their mean. The cell takes up 4 NH3 and gives off 4 H2O, as free molecules at 0 K.", "surface_energy_J_per_m2": {"r²SCAN+rVV10": 3.071, "r²SCAN": 2.861, "PBEsol": 2.634, "LDA": 2.903, "one-shot HSE06": 2.609, "HSE06": 2.613, "spread_as_percent_of_the_main_value": 15}, "the_compound's_usual_phase": "monoclinic (P2₁/c)", "the_film's_energy_over_that_phase's_crystal_and_the_gases_meV_per_cation": {"r²SCAN+rVV10": 886.5, "r²SCAN": 849.0, "PBEsol": 786.8, "LDA": 835.1, "one-shot HSE06": 797.9, "HSE06": 797.8}, "its_own_crystal's_part_of_that_meV_per_cation": {"r²SCAN+rVV10": 60.9, "r²SCAN": 79.8, "PBEsol": 78.7, "LDA": 54.7, "one-shot HSE06": 96.6, "HSE06": 95.3}, "coverage": "7.74 × (O replaced by NH) per nm²", "energy_of_the_change_from_the_bare_film_eV": {"for": "each (O replaced by NH)", "r²SCAN+rVV10": 1.147, "r²SCAN": 1.191, "PBEsol": 1.032, "LDA": 0.999, "one-shot HSE06": 1.08, "HSE06": 1.081, "methods_agree_on_the_sign": "yes"}}, "r²SCAN+rVV10_stress": {"about": "The film's stress beyond its crystal's, as the mean of its two faces. It's positive where a face would shrink, and x is along the cell's first axis.", "surface_stress_N_per_m": {"xx": -1.51, "yy": -1.41, "xy": -4.68}}, "levels_eV": {"the_top's_vacuum_over_the_bottom's": {"r²SCAN+rVV10": 0.0, "r²SCAN": 0.0, "PBEsol": 0.0, "LDA": 0.0, "HSE06": 0.0}, "about_the_edges": "Against the vacuum beside each face. The film's own edges are its last filled and first empty levels, wherever in the film they lie. The crystal's edges are those of the bulk, placed by the mean potential at the middle layers' cations, so they leave out surface states and confinement.", "the_film's_own_edges": {"r²SCAN+rVV10": {"top": {"ionisation_energy": 5.23, "electron_affinity": 2.14}, "bottom": {"ionisation_energy": 5.23, "electron_affinity": 2.14}, "gap": 3.09}, "one-shot HSE06": {"top": {"ionisation_energy": 5.8, "electron_affinity": 1.74}, "bottom": {"ionisation_energy": 5.79, "electron_affinity": 1.74}, "gap": 4.06}, "HSE06": {"top": {"ionisation_energy": 5.73, "electron_affinity": 1.75}, "bottom": {"ionisation_energy": 5.72, "electron_affinity": 1.75}, "gap": 3.98}}, "the_crystal's_edges": {"r²SCAN+rVV10": {"top": {"ionisation_energy": 6.16, "electron_affinity": 1.58}, "bottom": {"ionisation_energy": 6.16, "electron_affinity": 1.58}, "gap": 4.58}, "one-shot HSE06": {"top": {"ionisation_energy": 6.88, "electron_affinity": 1.08}, "bottom": {"ionisation_energy": 6.88, "electron_affinity": 1.08}, "gap": 5.8}, "HSE06": {"top": {"ionisation_energy": 6.81, "electron_affinity": 1.09}, "bottom": {"ionisation_energy": 6.81, "electron_affinity": 1.09}, "gap": 5.71}}, "change_in_the_crystal's_ionisation_energy_from_the_bare_film_as_the_faces'_mean": {"r²SCAN+rVV10": -1.96, "one-shot HSE06": -1.96, "HSE06": -2.05, "methods_agree_on_the_sign": "yes"}}, "r²SCAN+rVV10_structure": {"about": "Coordinations are Hoppe's effective ones, with their weighted bond lengths. An anion's charge is Bader's, with its hydrogens'. A face's anions are those down to 1.2 Å under its outer layer of cations.", "space_group_within_0.05_A": "P-1", "its_cut_leaves_two_like_faces": true, "the_crystal": {"coordination": 6.7, "bond_A": 2.156, "bader_charge_e": 2.69, "anions": ["8 O on 4 cations at 2.23 Å, -1.34 e"]}, "layers_of_cations_from_the_top": {"coordination": [4.7, 6.5, 6.6, 6.6, 6.5, 4.7], "bond_A": [2.079, 2.152, 2.154, 2.154, 2.152, 2.079], "bader_charge_e": [2.51, 2.66, 2.68, 2.68, 2.66, 2.51]}, "spacings_between_them_A": [2.506, 2.606, 2.605, 2.607, 2.506], "their_changes_from_the_crystal's_percent": [-3.7, 0.2, 0.1, 0.2, -3.7], "each_face's_anions_and_any_foreign_ones_inside": {"top": ["1 N on 4 cations at 2.19 Å, -1.64 e", "1 NH2 on 2 cations at 2.35 Å, -0.68 e", "1 O on 2 cations at 2.03 Å, -1.30 e", "1 O on 4 cations at 2.24 Å, -1.35 e"], "bottom": ["1 N on 4 cations at 2.19 Å, -1.64 e", "1 NH2 on 2 cations at 2.35 Å, -0.68 e", "1 O on 2 cations at 2.03 Å, -1.30 e", "1 O on 4 cations at 2.24 Å, -1.35 e"]}, "cell_A": [[5.084, 0.0, 0.0], [0.0, 5.084, 0.0], [0.0, 0.0, 30.8]], "fractional_positions": {"H": "0.6405 0.1397 0.7732; 0.8643 0.3664 0.7723; 0.6365 0.6365 0.2270; 0.8604 0.8632 0.2268", "N": "0.7509 0.2516 0.7525; 0.2495 0.2500 0.6798; 0.2494 0.7505 0.3199; 0.7489 0.7502 0.2472", "O": "0.2490 0.7496 0.7448; 0.7488 0.7510 0.6801; 0.7494 0.2506 0.6607; 0.2492 0.7501 0.6591; 0.7492 0.7490 0.5945; 0.2495 0.2490 0.5921; 0.7494 0.2492 0.5760; 0.2491 0.7489 0.5754; 0.7488 0.7507 0.5087; 0.2489 0.2506 0.5085; 0.2488 0.7507 0.4912; 0.7488 0.2508 0.4910; 0.2498 0.2505 0.4243; 0.7497 0.7507 0.4237; 0.2497 0.7505 0.4076; 0.7499 0.2508 0.4051; 0.2494 0.2505 0.3406; 0.7494 0.7504 0.3389; 0.7494 0.2504 0.3196; 0.2494 0.2506 0.2548", "Zr": "0.0191 0.9883 0.7081; 0.4797 0.5119 0.7081; 0.4990 0.0104 0.6268; 0.0013 0.4889 0.6267; 0.4994 0.5020 0.5422; 0.0007 0.9972 0.5421; 0.4987 0.0024 0.4576; 0.0001 0.4976 0.4575; 0.0005 0.9896 0.3729; 0.4984 0.5111 0.3729; 0.0190 0.4887 0.2916; 0.4796 0.0123 0.2915"}}, "notes_on_the_results": {"doubts": ["The bare film that its change counts from is only metastable, 0.03 J/m² over one that has left the phase, in r²SCAN+rVV10."]}, "run_times": ["a crystal's r²SCAN+rVV10 relaxation in VASP, with steps from PET-MAD, 2 runs (12 atoms): 274 to 305 s each on 16 vCPUs (AMD EPYC).", "a search of the faces with the learned potential PET-MAD, 5 runs (36 to 40 atoms): 118 to 293 s each on 16 vCPUs (AMD EPYC, Intel Xeon).", "a film's r²SCAN+rVV10 relaxation in VASP, with steps from PET-MAD, 6 runs (36 to 40 atoms): 565 to 1,435 s each on 16 vCPUs (AMD EPYC, Intel Xeon).", "relaxations with the learned potential PET-MAD, 4 runs (36 to 40 atoms): 33 to 36 s each on 8 vCPUs (AMD EPYC, Intel Xeon).", "a film's single points in VASP, in r²SCAN+rVV10, r²SCAN, PBEsol and the LDA, with Bader's charges by critic2, 2 runs (36 to 40 atoms): 531 to 641 s each on 16 vCPUs (AMD EPYC, Intel Xeon).", "a film's one-shot HSE06 single point in VASP, after one in r²SCAN+rVV10, 2 runs (36 to 40 atoms): 468 to 607 s each on 16 vCPUs (AMD EPYC, Intel Xeon).", "a film's HSE06 single point in VASP, after one in r²SCAN+rVV10, 2 runs (36 to 40 atoms): 2,101 to 2,604 s each on 32 vCPUs (AMD EPYC).", "a crystal's single points in VASP, in r²SCAN+rVV10, r²SCAN, PBEsol and the LDA, with Bader's charges by critic2 (12 atoms): 151 s on 8 vCPUs (AMD EPYC).", "a crystal's one-shot HSE06 single point in VASP, after one in r²SCAN+rVV10, 3 runs (12 atoms): 97 to 197 s each on 8 vCPUs (AMD EPYC).", "a crystal's HSE06 single point in VASP, after one in r²SCAN+rVV10 (12 atoms): 714 s on 16 vCPUs (AMD EPYC).", "a crystal's single points in VASP, in r²SCAN+rVV10, r²SCAN, PBEsol and the LDA, with Bader's charges by critic2, 2 runs (12 atoms): 155 to 179 s each on 16 vCPUs (AMD EPYC).", "a crystal's HSE06 single point in VASP, after one in r²SCAN+rVV10, 2 runs (12 atoms): 952 to 1,148 s each on 32 vCPUs (AMD EPYC).", "a molecule's r²SCAN+rVV10 relaxation in VASP, and its single points in the other functionals, 2 runs (3 to 4 atoms): 344 to 457 s each on 16 vCPUs (AMD EPYC, Intel Xeon)."]}